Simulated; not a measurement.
{"formula": "Ca2LaSc", "space_group": "P4mm", "property": "a calculation that gave no result", "of": {"calculation": "magnetocrystalline anisotropy", "settings": {"functional": "r2SCAN", "self-consistent": false}}, "method": {"name": "magnetocrystalline anisotropy, for the crystal as relaxed in r²SCAN", "program": "dft"}, "caution": "The crystal's structure or ground state is in some doubt; see the notes after the results.", "structure": {"cell": {"a": 3.849, "c": 9.931}, "sites": [["Ca", "1a", 0, 0, 0], ["Ca", "1b", 0.5, 0.5, 0.287], ["La", "1a", 0, 0, 0.5716], ["Sc", "1b", 0.5, 0.5, 0.7745]], "relaxed_in": "r²SCAN", "starting_structure": "a calculated one from the Alexandria database"}, "ground_state": {"method": "r²SCAN", "program": "dft", "energy_above_hull_meV_per_atom": 94, "magnetic_order": "ferromagnetic", "kind_of_order_is_decided_in_this_method": false}, "notes_on_the_results": {"notes": ["The anisotropy is not settled, since the spins' response to spin–orbit coupling could not be solved.", "The remaining notes are on the crystal's structure and ground state.", "The magnetic order is undecided, since the lowest states are too close to rank with confidence. DFT often gives a metal weak moments that the real one lacks, so this one's may not be real."]}, "run_times": {"this_calculation": ["r²SCAN single point with force-theorem magnetic anisotropy, stopped by an error (4 atoms, 288 k-points, spin-polarised): 26 s on 16 vCPUs (AMD EPYC)."]}}